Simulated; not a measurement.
{"subject": "Diffusion of Bi along the Σ9 (114)[1-10] symmetric tilt boundary of Mo (bcc)", "series": ["Solutes and the host's own atoms diffusing along the Σ9 (114)[1-10] symmetric tilt boundary of Mo (bcc), in which the moving element changes", "Diffusion of Bi along grain boundaries of Mo (bcc), in which the boundary changes", "Diffusion of Bi along the Σ9 (114)[1-10] symmetric tilt boundary of metals, in which the host changes"], "method": "Plane-wave PAW r²SCAN, at a cutoff of 450 eV, with no spin–orbit coupling, zero-point energy, tunnelling or entropy. The periodic cell has 144 sites and one defect, 8.9 Å from its images. Its size is fixed, as are the atoms at its second boundary, 13.6 Å away. The perfect crystal's cell has 128 sites, and meshes that are about as dense. A learned potential proposed the defect's forms and the hops between them, some of several atoms at once, within about 4.5 Å of the boundary. An optimiser of ours then relaxed on r²SCAN's forces the forms that might be lowest, and the forms and saddles of the lowest routes, aiming at 0.03 eV/Å, on 5 k-points and with a Gaussian smearing of 0.25 eV. Those runs had no spin. It passed by those of the host's hops that the potential, corrected by the case's DFT results, put about 0.3 eV or more under their route's top. Hops in which atoms pass from site to site in a ring round the cell were left out. Each relaxed hop was traced from end to end, in steps that move no atom by more than about 1 Å, so a short one may have no points but its ends and its top. No frequencies were calculated. Each energy is a single point on 24 k-points, with a search for lower electronic states, extrapolated from a smearing of 0.15 eV. There the program solves a few k-points and interpolates to the rest, and the search's trials take a coarser mesh. The other methods are such single points on r²SCAN's deciding structures, on 24 k-points, scaled to their own volume of Mo: PBEsol (300 eV, lengths × 0.9932) and RPBE (300 eV, lengths × 1.008). Lengths, charges and moments are r²SCAN's. A route is a chain of hops that carries Bi on without end, at least partly along the named direction, and its migration barrier is its highest point over that defect's lowest form. A guest and its vacancy or extra atom travel together, within about half the cell's width, so routes on which they part are left out. Each activation energy counts from the lowest state in its own cell, so where the boundary binds the mover it can have a higher one than the crystal and still carry more. An activation energy adds the cost of forming that defect from the lowest state of Bi in the same cell, with the host's atoms taken from or given to the perfect crystal.", "known_errors": "In random cases without a gap, a second search, twice as hard and on another potential, changed the easiest direction's value by 0.03 eV on average (2% of the mean value), and by over 0.1 eV in 4 of 32, and the other direction's by 0.02 eV on average (1% of the mean value), and by over 0.1 eV in 3 of 32. In tests, mostly of metals' grain boundaries, a new search in a cell of about twice the area changed the easiest direction's value by 0.15 eV on average (8% of the mean value), and by over 0.1 eV in 7 of 12, and the other direction's by 0.13 eV on average (6% of the mean value), and by over 0.1 eV in 3 of 11. One ordered boundary or interface at 0 K isn't a real one, which is more disordered and has many routes.", "lab_check": "This sort missed its lab check, of activation energies in metals. Differences between guests in one metal were off by 0.41 eV, or 148% of their measured size. Differences between metals' self-diffusion were off by 0.50 eV, or 54% of their measured size. Most guests' measurements are of the triple product, which includes segregation, and were compared with the route's top over the guest in the perfect crystal. The median of three of our higher-energy boundaries stood for a polycrystal. Each was taken in its easiest direction, though a real polycrystal needs the harder ones too.", "clean_boundary": {"method": "r²SCAN", "crystal": "bcc", "sigma": 9, "disorientation_deg": 38.94, "energy_J_m2": 2.092, "excess_volume_A": 0.28, "work_of_separation_J_m2": 4.62, "roomiest_hole_radius_A": 2.16, "roomiest_hole_radius_in_the_bulk_A": 1.76, "repeat_in_coincidence_cells": 1, "found_by": "A search of 4,079 trials on interatomic potentials, ranked by the learned PET-MAD, varied the grains' slide, the boundary's number of atoms and its repeat, at the crystal's composition. r²SCAN relaxed the lowest candidates, and this is the lowest of those that ended soundly, or the simplest that ties with it."}, "doubts": ["Some of these results are doubtful; see the notes after them."], "in_the_perfect_crystal": [{"defect": "Bi on a site", "searched": {"PET-MAD": {"starts": 5, "forms": 1}, "r²SCAN": {"forms": 1}}, "forms": [{"form": "A", "Bi": {"neighbours_A": {"Mo": [2.82, 2.82, 2.82, 2.82, 2.82, 2.82, 2.82, 2.82, 3.16, 3.16, 3.16, 3.17, 3.17, 3.17]}, "next_atom_beyond_those_A": 4.48, "Voronoi_volume_A3": 16.9, "from_the_nearest_Mo_site_A": 0.0, "Bader_charge_e": -0.39}, "over_the_lowest_form_eV": {"r²SCAN": 0.0}}], "lowest_form_over_the_lowest_state_of_Bi_here_eV": {"r²SCAN": 0.0, "PBEsol": 0.0, "RPBE": 0.0}}, {"defect": "Bi in place of Mo, with one Mo vacancy", "searched": {"PET-MAD": {"starts": 25, "forms": 6, "paths": 16}, "r²SCAN": {"forms": 2, "paths": 2}}, "forms": [{"form": "A", "Bi": {"neighbours_A": {"Mo": [2.76, 2.76, 2.76, 2.93, 2.93, 2.93, 2.99, 2.99, 2.99, 3.11, 3.38, 3.38, 3.38]}, "next_atom_beyond_those_A": 4.14, "Voronoi_volume_A3": 19.3, "from_the_nearest_Mo_site_A": 0.38, "Bader_charge_e": -0.33}, "emptiest_Mo_site_before_it_was_emptied": {"neighbours_A": {"Mo": [2.73, 2.73, 2.73, 2.73, 2.73, 2.73, 2.73, 2.73, 3.15, 3.15, 3.15, 3.15, 3.15, 3.15]}, "next_atom_beyond_those_A": 4.46, "Voronoi_volume_A3": 15.6}, "nearest_atom_to_that_site_now_A": 2.35, "Bi_to_that_A": 2.35, "over_the_lowest_form_eV": {"r²SCAN": 0.0}}, {"form": "B", "Bi": {"neighbours_A": {"Mo": [2.82, 2.82, 2.82, 2.82, 2.82, 2.83, 2.84, 2.84, 3.14, 3.14, 3.15, 3.15, 3.19, 3.19]}, "next_atom_beyond_those_A": 4.46, "Voronoi_volume_A3": 16.9, "from_the_nearest_Mo_site_A": 0.03, "Bader_charge_e": -0.38}, "emptiest_Mo_site_before_it_was_emptied": {"neighbours_A": {"Mo": [2.73, 2.73, 2.73, 2.73, 2.73, 2.73, 2.73, 2.73, 3.15, 3.15, 3.15, 3.15, 3.15, 3.15]}, "next_atom_beyond_those_A": 4.46, "Voronoi_volume_A3": 15.6}, "nearest_atom_to_that_site_now_A": 2.67, "Bi_to_that_A": 4.42, "over_the_lowest_form_eV": {"r²SCAN": 1.03}}], "lowest_form_over_the_lowest_state_of_Bi_here_eV": {"r²SCAN": 1.96, "PBEsol": 1.92, "RPBE": 1.72}, "main_hops": [{"hop": 1, "between_forms": ["A", "A"], "atoms_that_move_A": [["Bi", 1.96]], "Bi_at_the_top": {"neighbours_A": {"Mo": [2.75, 2.75, 2.75, 2.75, 2.75, 2.75]}, "next_atom_beyond_those_A": 3.43, "Voronoi_volume_A3": 20.7, "Bader_charge_e": -0.2}, "top_over_its_two_ends_eV": {"r²SCAN": [0.41, 0.41]}, "top_over_the_lowest_form_eV": {"r²SCAN": 0.41}}, {"hop": 2, "between_forms": ["A", "B"], "atoms_that_move_A": [["Mo", 2.67]], "Mo_at_the_top": {"neighbours_A": {"Mo": [2.6, 2.7, 2.7, 2.7, 2.7, 2.84, 3.14, 3.14], "Bi": [3.06]}, "next_atom_beyond_those_A": 3.6, "Voronoi_volume_A3": 19.2, "Bader_charge_e": 0.1}, "top_over_its_two_ends_eV": {"r²SCAN": [2.01, 0.97]}, "top_over_the_lowest_form_eV": {"r²SCAN": 2.01}}], "lowest_route_in_any_direction": {"hops_in_a_repeat": 7, "repeat_A": 2.74, "highest_hop": 2, "migration_barrier_eV": {"r²SCAN": 2.01, "PBEsol": 1.89, "RPBE": 1.82}}}, {"defect": "Bi as an interstitial, or on a site beside an interstitial Mo atom", "not_calculated": "The learned potential put this defect's forms, and any routes that it found, over 1 eV above another's."}], "at_the_boundary": [{"defect": "Bi on a site", "searched": {"PET-MAD": {"starts": 28, "forms": 12}, "r²SCAN": {"forms": 1}}, "forms": [{"form": "A", "Bi": {"height_A": 0.08, "neighbours_A": {"Mo": [2.8, 3.01, 3.07, 3.09, 3.09, 3.12, 3.12, 3.12, 3.13, 3.16, 3.22, 3.33, 3.34, 3.38, 3.38, 3.65, 3.67]}, "next_atom_beyond_those_A": 4.46, "Voronoi_volume_A3": 20.7, "from_the_nearest_Mo_site_A": 0.22, "Bader_charge_e": -0.15}, "over_the_lowest_form_eV": {"r²SCAN": 0.0}}], "lowest_form_over_the_lowest_state_of_Bi_here_eV": {"r²SCAN": 0.0, "PBEsol": 0.0, "RPBE": 0.0}}, {"defect": "Bi in place of Mo, with one Mo vacancy", "searched": {"PET-MAD": {"starts": 284, "forms": 272, "paths": 602}, "r²SCAN": {"forms": 42, "paths": 22, "further_tops_looked_at": 24}}, "forms": [{"form": "A", "Bi": {"height_A": 0.11, "neighbours_A": {"Mo": [3.0, 3.03, 3.13, 3.14, 3.14, 3.14, 3.15, 3.15, 3.19, 3.19, 3.25, 3.27, 3.27, 3.35]}, "next_atom_beyond_those_A": 3.74, "Voronoi_volume_A3": 22.1, "from_the_nearest_Mo_site_A": 0.38, "Bader_charge_e": -0.17}, "emptiest_Mo_site_before_it_was_emptied": {"height_A": 0.08, "neighbours_A": {"Mo": [2.55, 2.6, 2.64, 2.67, 2.67, 2.67, 2.67, 2.96, 2.97, 3.07, 3.07]}, "next_atom_beyond_those_A": 4.21, "Voronoi_volume_A3": 15.1}, "nearest_atom_to_that_site_now_A": 2.25, "Bi_to_that_A": 2.3, "over_the_lowest_form_eV": {"r²SCAN": 0.0}}, {"form": "B", "Bi": {"height_A": 0.09, "neighbours_A": {"Mo": [2.8, 3.02, 3.03, 3.08, 3.08, 3.08, 3.09, 3.1, 3.13, 3.14, 3.16, 3.3, 3.33, 3.36, 3.62, 3.66]}, "next_atom_beyond_those_A": 4.4, "Voronoi_volume_A3": 20.5, "from_the_nearest_Mo_site_A": 0.22, "Bader_charge_e": -0.22}, "emptiest_Mo_site_before_it_was_emptied": {"height_A": 1.26, "neighbours_A": {"Mo": [2.64, 2.64, 2.67, 2.67, 2.67, 2.67, 2.73, 3.07, 3.14, 3.19, 3.19, 3.38, 3.38]}, "next_atom_beyond_those_A": 4.15, "Voronoi_volume_A3": 16.3}, "nearest_atom_to_that_site_now_A": 2.41, "Bi_to_that_A": 3.29, "over_the_lowest_form_eV": {"r²SCAN": 1.07}}, {"form": "C", "Bi": {"height_A": 1.71, "neighbours_A": {"Mo": [2.64, 2.77, 2.84, 2.92, 2.94, 3.04, 3.08, 3.1, 3.21, 3.22, 3.31, 3.37]}, "next_atom_beyond_those_A": 3.78, "Voronoi_volume_A3": 19.6, "from_the_nearest_Mo_site_A": 0.33, "Bader_charge_e": -0.37}, "emptiest_Mo_site_before_it_was_emptied": {"height_A": 1.26, "neighbours_A": {"Mo": [2.64, 2.64, 2.67, 2.67, 2.67, 2.67, 2.73, 3.07, 3.14, 3.19, 3.19, 3.38, 3.38]}, "next_atom_beyond_those_A": 4.15, "Voronoi_volume_A3": 16.3}, "nearest_atom_to_that_site_now_A": 1.57, "Bi_to_that_A": 3.32, "host_atoms_well_off_their_sites": 1, "over_the_lowest_form_eV": {"r²SCAN": 1.37}}, {"form": "D", "Bi": {"height_A": 2.35, "neighbours_A": {"Mo": [2.69, 2.72, 2.84, 2.84, 2.93, 2.95, 3.12, 3.13, 3.21]}, "next_atom_beyond_those_A": 3.57, "Voronoi_volume_A3": 20.8, "from_the_nearest_Mo_site_A": 1.32, "Bader_charge_e": -0.39}, "emptiest_Mo_site_before_it_was_emptied": {"height_A": 3.36, "neighbours_A": {"Mo": [2.64, 2.7, 2.7, 2.7, 2.74, 2.74, 2.75, 2.78, 3.14, 3.14, 3.15, 3.16, 3.16]}, "next_atom_beyond_those_A": 3.83, "Voronoi_volume_A3": 15.8}, "nearest_atom_to_that_site_now_A": 1.46, "Bi_to_that_A": 1.46, "over_the_lowest_form_eV": {"r²SCAN": 1.94}}, {"form": "E", "Bi": {"height_A": 1.19, "neighbours_A": {"Mo": [2.75, 2.76, 2.78, 2.8, 2.81, 2.81, 2.82, 3.14, 3.18, 3.2, 3.23, 3.44]}, "next_atom_beyond_those_A": 4.15, "Voronoi_volume_A3": 18.8, "from_the_nearest_Mo_site_A": 0.07, "Bader_charge_e": -0.48}, "emptiest_Mo_site_before_it_was_emptied": {"height_A": 0.3, "neighbours_A": {"Mo": [2.64, 2.85, 2.89, 2.89, 3.02, 3.07, 3.07, 3.14, 3.21, 3.21, 3.29, 3.29, 3.3, 3.38, 3.38, 3.41]}, "next_atom_beyond_those_A": 3.83, "Voronoi_volume_A3": 19.3}, "nearest_atom_to_that_site_now_A": 2.51, "Bi_to_that_A": 3.34, "over_the_lowest_form_eV": {"r²SCAN": 2.49}}], "lowest_form_over_the_lowest_state_of_Bi_here_eV": {"r²SCAN": 0.93, "PBEsol": 0.93, "RPBE": 0.86}, "main_hops": [{"hop": 1, "between_forms": ["C", "D"], "atoms_that_move_A": [["Mo", 2.87], ["Bi", 1.47], ["Mo", 1.37]], "Bi_at_the_top": {"height_A": 1.89, "neighbours_A": {"Mo": [2.7, 2.76, 2.78, 2.9, 2.91, 2.95, 3.0, 3.15, 3.2, 3.28, 3.32, 3.37]}, "next_atom_beyond_those_A": 3.97, "Voronoi_volume_A3": 19.8, "Bader_charge_e": -0.43}, "top_over_its_two_ends_eV": {"r²SCAN": [1.08, 0.51]}, "top_over_the_lowest_form_eV": {"r²SCAN": 2.45}}, {"hop": 2, "between_forms": ["one that isn't listed", "one that isn't listed"], "atoms_that_move_A": [["Mo", 2.51]], "Mo_at_the_top": {"height_A": 1.93, "neighbours_A": {"Mo": [2.35, 2.4, 2.45, 2.58]}, "next_atom_beyond_those_A": 2.84, "Voronoi_volume_A3": 16.4, "Bader_charge_e": -0.07}, "top_over_the_lowest_form_eV": {"r²SCAN": 2.5}}, {"hop": 3, "between_forms": ["C", "one that isn't listed"], "atoms_that_move_A": [["Bi", 2.41], ["Mo", 1.84]], "Bi_at_the_top": {"height_A": 1.35, "neighbours_A": {"Mo": [2.54, 2.62, 2.66]}, "next_atom_beyond_those_A": 2.95, "Voronoi_volume_A3": 18.5, "Bader_charge_e": -0.4}, "top_over_the_lowest_form_eV": {"r²SCAN": 3.01}}, {"hop": 4, "between_forms": ["E", "B"], "atoms_that_move_A": [["Bi", 3.25]], "Bi_at_the_top": {"height_A": 0.49, "neighbours_A": {"Mo": [2.56, 2.62, 2.74, 2.89, 3.02, 3.03, 3.1, 3.2]}, "next_atom_beyond_those_A": 3.46, "Voronoi_volume_A3": 22.5, "Bader_charge_e": -0.31}, "top_over_its_two_ends_eV": {"r²SCAN": [0.57, 2.0]}, "top_over_the_lowest_form_eV": {"r²SCAN": 3.07}}], "lowest_route_along_[1-10]": {"highest_hop": 2, "migration_barrier_eV": {"r²SCAN": 2.5, "PBEsol": 2.46, "RPBE": 2.33}}, "lowest_route_along_[22-1]": {"hops_in_a_repeat": 15, "repeat_A": {"[1-10]": 2.23, "[22-1]": 4.73}, "highest_hop": 4, "migration_barrier_eV": {"r²SCAN": 3.07, "PBEsol": 3.19, "RPBE": 2.89}}}, {"defect": "Bi as an interstitial, or on a site beside an interstitial Mo atom", "searched": {"PET-MAD": {"starts": 193, "forms": 138, "paths": 1299}, "r²SCAN": {"forms": 25, "paths": 23, "further_tops_looked_at": 27}}, "forms": [{"form": "A", "Bi": {"height_A": 0.1, "neighbours_A": {"Mo": [2.86, 3.09, 3.14, 3.14, 3.15, 3.15, 3.15, 3.16, 3.17, 3.23, 3.24, 3.28, 3.29, 3.38, 3.38, 3.38, 3.39, 3.75, 3.77]}, "next_atom_beyond_those_A": 4.72, "Voronoi_volume_A3": 20.9, "from_the_nearest_Mo_site_A": 0.21, "Bader_charge_e": -0.02}, "Mo_atom_farthest_off_a_site": {"height_A": 0.07, "neighbours_A": {"Mo": [2.34, 2.57, 2.59, 2.6, 2.73, 2.76, 2.77]}, "next_atom_beyond_those_A": 3.26, "Voronoi_volume_A3": 16.0, "from_the_nearest_Mo_site_A": 1.2}, "Bi_to_that_A": 3.28, "host_atoms_well_off_their_sites": 2, "over_the_lowest_form_eV": {"r²SCAN": 0.0}}, {"form": "B", "Bi": {"height_A": 0.08, "neighbours_A": {"Mo": [2.86, 3.11, 3.12, 3.14, 3.14, 3.15, 3.15, 3.16, 3.17, 3.22, 3.26, 3.28, 3.29, 3.36, 3.36, 3.41, 3.41, 3.76, 3.77]}, "next_atom_beyond_those_A": 4.71, "Voronoi_volume_A3": 20.9, "from_the_nearest_Mo_site_A": 0.22, "Bader_charge_e": -0.02}, "Mo_atom_farthest_off_a_site": {"height_A": 0.13, "neighbours_A": {"Mo": [2.34, 2.56, 2.59, 2.62, 2.75, 2.75, 2.77]}, "next_atom_beyond_those_A": 3.28, "Voronoi_volume_A3": 16.0, "from_the_nearest_Mo_site_A": 1.19}, "Bi_to_that_A": 3.29, "host_atoms_well_off_their_sites": 2, "over_the_lowest_form_eV": {"r²SCAN": 0.02}}, {"form": "C", "Bi": {"height_A": 0.09, "neighbours_A": {"Mo": [2.86, 3.1, 3.13, 3.13, 3.14, 3.15, 3.16, 3.16, 3.17, 3.22, 3.25, 3.28, 3.29, 3.36, 3.38, 3.39, 3.41, 3.76, 3.76]}, "next_atom_beyond_those_A": 4.72, "Voronoi_volume_A3": 20.9, "from_the_nearest_Mo_site_A": 0.22, "Bader_charge_e": -0.02}, "Mo_atom_farthest_off_a_site": {"height_A": 0.07, "neighbours_A": {"Mo": [2.34, 2.58, 2.58, 2.6, 2.73, 2.76, 2.77]}, "next_atom_beyond_those_A": 3.27, "Voronoi_volume_A3": 16.0, "from_the_nearest_Mo_site_A": 1.2}, "Bi_to_that_A": 3.29, "host_atoms_well_off_their_sites": 2, "over_the_lowest_form_eV": {"r²SCAN": 0.05}}, {"form": "D", "Bi": {"height_A": 0.09, "neighbours_A": {"Mo": [2.79, 2.81, 2.87, 2.91, 2.96, 2.98, 3.1, 3.15, 3.16, 3.19, 3.25, 3.31, 3.42]}, "next_atom_beyond_those_A": 3.53, "Voronoi_volume_A3": 19.7, "from_the_nearest_Mo_site_A": 0.4, "Bader_charge_e": -0.19}, "Mo_atom_farthest_off_a_site": {"height_A": 0.64, "neighbours_A": {"Mo": [2.39, 2.49, 2.55, 2.62, 2.88, 2.94, 2.98, 3.02], "Bi": [2.81]}, "next_atom_beyond_those_A": 3.08, "Voronoi_volume_A3": 15.6, "from_the_nearest_Mo_site_A": 1.52}, "Bi_to_that_A": 2.81, "host_atoms_well_off_their_sites": 3, "over_the_lowest_form_eV": {"r²SCAN": 0.34}}, {"form": "E", "Bi": {"height_A": 0.36, "neighbours_A": {"Mo": [2.57, 2.64, 2.71, 2.79, 2.87, 2.97, 2.97, 2.98, 2.98, 3.24, 3.25]}, "next_atom_beyond_those_A": 3.86, "Voronoi_volume_A3": 17.6, "from_the_nearest_Mo_site_A": 1.54, "Bader_charge_e": -0.52}, "host_atoms_well_off_their_sites": 1, "over_the_lowest_form_eV": {"r²SCAN": 1.02}}, {"form": "F", "Bi": {"height_A": 1.7, "neighbours_A": {"Mo": [2.72, 2.72, 2.76, 2.79, 2.79, 2.84, 2.95, 3.08, 3.27]}, "next_atom_beyond_those_A": 3.46, "Voronoi_volume_A3": 18.9, "from_the_nearest_Mo_site_A": 0.81, "Bader_charge_e": -0.33}, "Mo_atom_farthest_off_a_site": {"height_A": 0.86, "neighbours_A": {"Mo": [2.29, 2.55, 2.59, 2.65, 2.71, 2.72, 2.91]}, "next_atom_beyond_those_A": 3.07, "Voronoi_volume_A3": 15.7, "from_the_nearest_Mo_site_A": 1.17}, "Bi_to_that_A": 3.88, "host_atoms_well_off_their_sites": 3, "over_the_lowest_form_eV": {"r²SCAN": 1.16}}, {"form": "G", "Bi": {"height_A": 1.49, "neighbours_A": {"Mo": [2.56, 2.67, 2.74, 2.78, 2.92, 2.93, 2.96, 2.98, 3.15, 3.18]}, "next_atom_beyond_those_A": 3.41, "Voronoi_volume_A3": 18.1, "from_the_nearest_Mo_site_A": 1.31, "Bader_charge_e": -0.47}, "Mo_atom_farthest_off_a_site": {"height_A": 0.57, "neighbours_A": {"Mo": [2.35, 2.45, 2.68, 2.72, 2.82, 2.88, 2.89], "Bi": [2.78]}, "next_atom_beyond_those_A": 3.0, "Voronoi_volume_A3": 15.7, "from_the_nearest_Mo_site_A": 1.61}, "Bi_to_that_A": 2.78, "host_atoms_well_off_their_sites": 3, "over_the_lowest_form_eV": {"r²SCAN": 1.96}}], "lowest_form_over_the_lowest_state_of_Bi_here_eV": {"r²SCAN": 1.62, "PBEsol": 1.49, "RPBE": 1.4}, "main_hops": [{"hop": 1, "between_forms": ["D", "E"], "atoms_that_move_A": [["Bi", 2.08], ["Mo", 1.95], ["Mo", 1.2], ["Mo", 1.1], ["Mo", 0.91], ["Mo", 0.88], ["Mo", 0.86]], "Bi_at_the_top": {"height_A": 0.12, "neighbours_A": {"Mo": [2.59, 2.65, 2.68, 2.7, 2.71, 2.73, 2.8, 3.17, 3.2]}, "next_atom_beyond_those_A": 3.62, "Voronoi_volume_A3": 17.5, "Bader_charge_e": -0.51}, "top_over_its_two_ends_eV": {"r²SCAN": [1.09, 0.41]}, "top_over_the_lowest_form_eV": {"r²SCAN": 1.43}}, {"hop": 2, "between_forms": ["F", "G"], "atoms_that_move_A": [["Bi", 1.73], ["Mo", 1.59], ["Mo", 1.25]], "Bi_at_the_top": {"height_A": 1.6, "neighbours_A": {"Mo": [2.57, 2.63, 2.73, 2.73, 2.79, 2.94, 3.16, 3.16, 3.17]}, "next_atom_beyond_those_A": 3.52, "Voronoi_volume_A3": 18.6, "Bader_charge_e": -0.39}, "top_over_its_two_ends_eV": {"r²SCAN": [1.19, 0.39]}, "top_over_the_lowest_form_eV": {"r²SCAN": 2.35}}], "lowest_route_along_[1-10]": {"hops_in_a_repeat": 6, "repeat_A": {"[1-10]": 4.46, "[22-1]": 0.0}, "highest_hop": 1, "migration_barrier_eV": {"r²SCAN": 1.43, "PBEsol": 1.55, "RPBE": 1.49}}, "lowest_route_along_[22-1]": {"hops_in_a_repeat": 10, "repeat_A": {"[1-10]": 2.23, "[22-1]": 4.73}, "highest_hop": 2, "migration_barrier_eV": {"r²SCAN": 2.35, "PBEsol": 2.44, "RPBE": 2.36}}}], "result": {"in the perfect crystal": {"carried_in_r²SCAN_by": "Bi in place of Mo, with one Mo vacancy", "activation_energy_eV": {"r²SCAN": 3.96, "PBEsol": 3.81, "RPBE": 3.53}}, "along [1-10]": {"carried_in_r²SCAN_by": "Bi as an interstitial, or on a site beside an interstitial Mo atom", "activation_energy_eV": {"r²SCAN": 3.05, "PBEsol": 3.04, "RPBE": 2.9}}, "along [22-1]": {"carried_in_r²SCAN_by": "Bi as an interstitial, or on a site beside an interstitial Mo atom", "activation_energy_eV": {"r²SCAN": 3.97, "PBEsol": 3.93, "RPBE": 3.75}}, "segregation_energy_eV_negative_if_bound": {"r²SCAN": -1.97, "PBEsol": -1.96, "RPBE": -1.95}, "easiest_top_over_the_lowest_state_in_the_perfect_crystal_eV": {"r²SCAN": 1.08, "PBEsol": 1.08, "RPBE": 0.95}, "easiest_direction_less_the_perfect_crystal_eV": {"r²SCAN": -0.92, "PBEsol": -0.77, "RPBE": -0.64}, "agreement": "The methods agree on the sign. In r²SCAN, PBEsol and RPBE the activation energy is lower along the boundary. They span 0.28 eV, or 30% of the largest.", "with_the_segregation_energy_counted": {"about": "That difference plus the segregation energy is the change in the activation energy of the flux of Bi, while it's dilute and in equilibrium with the perfect crystal. A strongly bound one soon fills its sites, and then gains less.", "easiest_direction_less_the_perfect_crystal_eV": {"r²SCAN": -2.89, "PBEsol": -2.73, "RPBE": -2.59}, "agreement": "The methods agree on the sign. In r²SCAN, PBEsol and RPBE that flux has a lower activation energy along the boundary. They span 0.30 eV, or 10% of the largest."}, "log10_rates": {"about": "The common logarithm of (kT/h) exp(−E/kT), per second, with that activation energy as E. The prefactor is assumed, and entropies and correlation are left out, so it may be off by a few powers of ten.", "at_100_C": {"easiest direction": {"r²SCAN": -28.3, "PBEsol": -28.2, "RPBE": -26.3, "spread": 2.0}, "perfect crystal": {"r²SCAN": -40.6, "PBEsol": -38.6, "RPBE": -34.8, "spread": 5.8}}, "at_400_C": {"easiest direction": {"r²SCAN": -9.7, "PBEsol": -9.6, "RPBE": -8.6, "spread": 1.1}, "perfect crystal": {"r²SCAN": -16.5, "PBEsol": -15.4, "RPBE": -13.3, "spread": 3.2}}}}, "structures": {"of": "Bi as an interstitial, or on a site beside an interstitial Mo atom, at the boundary, relaxed in r²SCAN", "cell_A": [[8.9117, 0.0, 0.0], [0.0, 9.4523, 0.0], [0.0, 0.0, 27.2938]], "boundary_at_z_A": 13.65, "symbols": "Mo Mo Mo Mo Mo Mo Mo Mo Mo Mo Mo Mo Mo Mo Mo Mo Mo Mo Mo Mo Mo Mo Mo Mo Mo Mo Mo Mo Mo Mo Mo Mo Mo Mo Mo Mo Mo Mo Mo Mo Mo Mo Mo Mo Mo Mo Mo Mo Mo Mo Mo Mo Mo Mo Mo Mo Mo Mo Mo Mo Mo Mo Mo Mo Mo Mo Mo Mo Mo Mo Mo Mo Mo Mo Mo Mo Mo Mo Mo Mo Mo Mo Mo Mo Mo Mo Mo Mo Mo Mo Mo Mo Mo Mo Mo Mo Mo Mo Mo Mo Mo Mo Mo Mo Mo Mo Mo Mo Mo Mo Mo Mo Mo Mo Mo Mo Mo Mo Mo Mo Mo Mo Mo Mo Mo Mo Mo Mo Mo Mo Mo Mo Mo Mo Mo Mo Mo Mo Mo Mo Mo Mo Mo Mo Bi", "lowest_form_A": [[1.11, 3.7, 0.08], [1.11, 1.07, 0.3], [-1.11, 3.19, 1.47], [3.34, 0.53, 25.36], [-1.11, 3.08, 26.03], [5.57, 3.7, 0.08], [5.57, 1.07, 0.3], [3.34, 3.19, 1.47], [7.8, 0.53, 25.36], [3.34, 3.08, 26.03], [3.34, 8.43, 0.08], [3.34, 5.8, 0.3], [1.11, 7.92, 1.47], [5.57, 5.26, 25.36], [1.11, 7.8, 26.03], [7.8, 8.43, 0.08], [7.8, 5.8, 0.3], [5.57, 7.92, 1.47], [10.03, 5.26, 25.36], [5.57, 7.8, 26.03], [3.34, 0.62, 2.07], [1.12, 2.65, 2.84], [1.12, 0.05, 3.53], [3.34, 2.12, 4.32], [1.12, 4.24, 5.01], [1.12, 1.61, 5.76], [-1.11, 3.72, 6.47], [3.34, 1.07, 7.27], [1.12, 3.18, 7.97], [1.12, 0.56, 8.69], [-1.11, 2.68, 9.41], [3.34, 0.01, 10.23], [1.12, 2.15, 10.92], [-1.11, 4.13, 11.6], [3.34, 1.59, 12.36], [1.07, 1.14, 13.74], [1.14, 3.65, 14.02], [3.34, 1.5, 15.14], [-1.12, 4.08, 15.86], [1.13, 2.07, 16.58], [1.13, 4.66, 17.27], [-1.11, 2.6, 18.08], [1.12, 0.48, 18.8], [1.12, 3.1, 19.52], [3.34, 0.99, 20.22], [-1.11, 3.63, 21.02], [1.12, 1.52, 21.73], [1.12, 4.14, 22.46], [3.34, 2.02, 23.17], [-1.11, 4.68, 23.96], [1.12, 2.56, 24.67], [7.8, 0.62, 2.06], [5.57, 2.65, 2.83], [5.57, 0.05, 3.53], [7.8, 2.12, 4.31], [5.57, 4.24, 5.01], [5.57, 1.61, 5.76], [3.34, 3.72, 6.49], [7.8, 1.08, 7.25], [5.57, 3.18, 7.97], [5.56, 0.56, 8.69], [3.34, 2.66, 9.45], [7.8, 0.03, 10.15], [5.56, 2.15, 10.92], [3.34, 4.16, 11.7], [7.8, 1.68, 12.31], [5.62, 1.14, 13.74], [5.54, 3.65, 14.02], [7.8, 1.61, 15.19], [3.34, 4.1, 15.76], [5.56, 2.07, 16.58], [5.55, 4.66, 17.27], [3.34, 2.59, 18.04], [5.57, 0.48, 18.8], [5.57, 3.1, 19.52], [7.8, 0.99, 20.24], [3.34, 3.63, 21.0], [5.57, 1.52, 21.73], [5.57, 4.14, 22.46], [7.8, 2.02, 23.18], [3.34, 4.68, 23.96], [5.57, 2.56, 24.67], [5.57, 5.35, 2.07], [3.34, 7.38, 2.84], [3.34, 4.78, 3.53], [5.57, 6.84, 4.32], [3.34, 8.97, 5.01], [3.34, 6.33, 5.78], [1.12, 8.44, 6.48], [5.56, 5.8, 7.26], [3.34, 7.91, 7.97], [3.34, 5.28, 8.74], [1.12, 7.37, 9.42], [5.55, 4.72, 10.2], [3.34, 6.87, 10.99], [1.04, 8.95, 11.51], [5.62, 6.19, 12.3], [3.34, 5.74, 13.73], [2.17, 8.25, 13.72], [5.61, 6.2, 15.2], [1.04, 8.89, 15.97], [3.34, 6.81, 16.49], [3.34, 9.39, 17.28], [1.12, 7.3, 18.08], [3.34, 5.2, 18.73], [3.34, 7.82, 19.51], [5.56, 5.72, 20.22], [1.12, 8.36, 21.02], [3.34, 6.24, 21.71], [3.34, 8.87, 22.46], [5.57, 6.75, 23.17], [1.12, 9.41, 23.96], [3.34, 7.28, 24.67], [10.03, 5.35, 2.07], [7.8, 7.38, 2.84], [7.8, 4.78, 3.53], [10.03, 6.84, 4.32], [7.8, 8.97, 5.01], [7.8, 6.33, 5.77], [5.57, 8.44, 6.48], [10.03, 5.8, 7.26], [7.8, 7.9, 7.94], [7.8, 5.28, 8.71], [5.56, 7.37, 9.42], [10.04, 4.72, 10.2], [7.8, 6.83, 10.88], [5.65, 8.95, 11.51], [9.98, 6.19, 12.3], [7.8, 5.47, 13.71], [4.51, 8.26, 13.71], [9.98, 6.19, 15.2], [5.64, 8.89, 15.97], [7.8, 6.78, 16.59], [7.8, 9.41, 17.34], [5.56, 7.3, 18.08], [7.8, 5.2, 18.76], [7.8, 7.81, 19.54], [10.03, 5.72, 20.22], [5.57, 8.36, 21.02], [7.8, 6.24, 21.72], [7.8, 8.87, 22.46], [10.03, 6.75, 23.18], [5.57, 9.41, 23.96], [7.8, 7.28, 24.67], [7.8, 8.33, 13.74]], "top_of_the_easiest_route_A": [[1.11, 3.7, 0.08], [1.11, 1.07, 0.3], [-1.11, 3.19, 1.47], [3.34, 0.53, 25.36], [-1.11, 3.08, 26.03], [5.57, 3.7, 0.08], [5.57, 1.07, 0.3], [3.34, 3.19, 1.47], [7.8, 0.53, 25.36], [3.34, 3.08, 26.03], [3.34, 8.43, 0.08], [3.34, 5.8, 0.3], [1.11, 7.92, 1.47], [5.57, 5.26, 25.36], [1.11, 7.8, 26.03], [7.8, 8.43, 0.08], [7.8, 5.8, 0.3], [5.57, 7.92, 1.47], [10.03, 5.26, 25.36], [5.57, 7.8, 26.03], [3.34, 0.63, 2.07], [1.12, 2.66, 2.84], [1.11, 0.06, 3.53], [3.34, 2.13, 4.32], [1.11, 4.25, 5.01], [1.12, 1.62, 5.77], [-1.12, 3.73, 6.48], [3.34, 1.1, 7.26], [1.11, 3.2, 7.97], [1.14, 0.58, 8.73], [-1.12, 2.64, 9.44], [3.34, 0.02, 10.2], [1.12, 2.14, 10.96], [-1.24, 4.38, 11.35], [3.4, 1.56, 12.33], [1.21, 0.98, 13.77], [2.17, 3.64, 13.78], [3.39, 1.48, 15.18], [-1.17, 4.14, 15.99], [1.13, 2.04, 16.56], [1.13, 4.64, 17.28], [-1.11, 2.55, 18.08], [1.12, 0.45, 18.74], [1.12, 3.08, 19.52], [3.34, 0.97, 20.24], [-1.11, 3.62, 21.02], [1.12, 1.5, 21.72], [1.12, 4.13, 22.47], [3.34, 2.01, 23.18], [-1.11, 4.67, 23.96], [1.12, 2.55, 24.67], [7.8, 0.63, 2.07], [5.57, 2.66, 2.84], [5.57, 0.06, 3.53], [7.8, 2.13, 4.3], [5.57, 4.25, 5.01], [5.56, 1.62, 5.77], [3.34, 3.73, 6.49], [7.8, 1.1, 7.22], [5.57, 3.2, 7.95], [5.54, 0.57, 8.71], [3.34, 2.68, 9.45], [7.8, -0.0, 10.03], [5.58, 2.12, 10.92], [3.42, 4.23, 11.6], [7.75, 0.88, 12.31], [5.55, 1.03, 13.75], [5.34, 3.64, 13.98], [7.73, 1.34, 15.27], [3.43, 4.13, 15.92], [5.56, 2.03, 16.6], [5.58, 4.65, 17.31], [3.35, 2.55, 18.08], [5.57, 0.44, 18.77], [5.57, 3.08, 19.53], [7.8, 0.97, 20.24], [3.34, 3.61, 21.02], [5.57, 1.5, 21.72], [5.57, 4.13, 22.47], [7.8, 2.01, 23.18], [3.34, 4.68, 23.96], [5.57, 2.55, 24.67], [5.57, 5.35, 2.06], [3.34, 7.38, 2.83], [3.34, 4.78, 3.54], [5.57, 6.85, 4.31], [3.34, 8.98, 5.01], [3.34, 6.35, 5.76], [1.12, 8.46, 6.48], [5.56, 5.82, 7.24], [3.33, 7.92, 7.97], [3.32, 5.3, 8.71], [1.11, 7.41, 9.44], [5.53, 4.79, 10.16], [3.34, 6.88, 10.94], [1.18, 8.89, 11.7], [5.58, 6.39, 12.34], [3.39, 5.87, 13.74], [3.37, 8.41, 13.99], [5.59, 6.28, 15.16], [1.13, 8.79, 15.79], [3.35, 6.77, 16.57], [3.35, 9.35, 17.29], [1.12, 7.29, 18.06], [3.34, 5.18, 18.8], [3.34, 7.81, 19.52], [5.57, 5.7, 20.24], [1.12, 8.34, 21.02], [3.34, 6.24, 21.73], [3.34, 8.86, 22.46], [5.57, 6.74, 23.18], [1.12, 9.4, 23.96], [3.34, 7.28, 24.67], [10.02, 5.35, 2.06], [7.8, 7.38, 2.83], [7.8, 4.79, 3.53], [10.02, 6.85, 4.32], [7.8, 8.98, 5.01], [7.8, 6.35, 5.74], [5.56, 8.46, 6.47], [10.03, 5.81, 7.26], [7.8, 7.92, 7.94], [7.8, 5.33, 8.65], [5.56, 7.42, 9.42], [10.03, 4.78, 10.21], [7.79, 6.97, 10.96], [5.5, 8.89, 11.65], [10.03, 6.37, 12.36], [7.74, 5.81, 13.76], [7.8, 8.31, 14.17], [10.04, 6.24, 15.16], [5.56, 8.8, 15.82], [7.81, 6.77, 16.59], [7.8, 9.33, 17.32], [5.57, 7.29, 18.07], [7.81, 5.19, 18.81], [7.81, 7.8, 19.54], [10.04, 5.7, 20.23], [5.57, 8.34, 21.02], [7.8, 6.24, 21.73], [7.8, 8.86, 22.47], [10.03, 6.74, 23.18], [5.57, 9.4, 23.96], [7.8, 7.28, 24.68], [8.45, 3.21, 13.53]]}, "notes_on_the_results": {"doubts": ["For Bi as an interstitial, or on a site beside an interstitial Mo atom, at the boundary: its highest hop along [1-10] moves 7 atoms at once, by 9.0 Å in all, in a cell only 8.9 Å wide, so its barrier may depend on that width."]}, "run_times": ["search for forms and paths on the learned potential PET-MAD, 48 runs (127 to 145 atoms): 2 to 2,864 s each on 8 vCPUs (AMD EPYC, AMD EPYC 9755, Intel Xeon).", "search for forms and paths on the learned potential PET-MAD, 5 runs (143 to 145 atoms): 33 to 3,993 s each on 16 vCPUs (AMD EPYC 9755, Intel Xeon).", "force constants on the learned potential PET-MAD, from which DFT's optimiser starts, 42 runs (143 to 145 atoms): 37 to 242 s each on 8 vCPUs (AMD EPYC, AMD EPYC 9755, Intel Xeon).", "r²SCAN relaxations of forms, paths and saddles in the DFT code, 53 runs (143 to 145 atoms): 11 to 210 s each on one H100.", "r²SCAN single point, with a search for lower electronic states, in the DFT code, 24 runs (127 to 145 atoms): 31 to 61 s each on one H100.", "PBEsol stresses of the perfect crystal, for its lattice, in the DFT code (1 atoms): 5 s on 16 vCPUs (AMD EPYC).", "PBEsol single point, with a search for lower electronic states, in the DFT code, 13 runs (127 to 145 atoms): 21 to 31 s each on one H100.", "RPBE stresses of the perfect crystal, for its lattice, in the DFT code (1 atoms): 4 s on 16 vCPUs (AMD EPYC).", "RPBE single point, with a search for lower electronic states, in the DFT code, 13 runs (127 to 145 atoms): 16 to 31 s each on one H100.", "r²SCAN single point, with a search for lower electronic states, in the DFT code (144 atoms): 53 s on one H200.", "PBEsol single point, with a search for lower electronic states, in the DFT code (144 atoms): 33 s on one H200.", "RPBE single point, with a search for lower electronic states, in the DFT code (144 atoms): 27 s on one H200.", "r²SCAN relaxations of forms, paths and saddles in the DFT code, 5 runs (127 to 128 atoms): 481 to 853 s each on 8 vCPUs (AMD EPYC 9755).", "r²SCAN single point, with a search for lower electronic states, in the DFT code (128 atoms): 265 s on 16 vCPUs (AMD EPYC).", "PBEsol single point, with a search for lower electronic states, in the DFT code (128 atoms): 143 s on 16 vCPUs (AMD EPYC).", "RPBE single point, with a search for lower electronic states, in the DFT code (128 atoms): 108 s on 16 vCPUs (AMD EPYC)."]}